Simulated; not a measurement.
{"formula": "BaAl2Te4", "space_group": "Cccm", "property": "Seebeck coefficient against doping and temperature", "of": {"carriers": "electrons"}, "method": {"name": "Boltzmann equation at a constant relaxation time, on HSE06's bands with spin–orbit coupling, as our own script fitted them to its levels and r²SCAN's", "program": "The DFT code and BoltzTraP2 26.3.1", "known_error": "In our only tests with gaps over 1 eV in r²SCAN, on three oxides and TiCoSb, whose gaps reach 2.2 eV, it fell short of all 14 measured coefficients, typically by a third. Our checks add no k-points between the lines that a note describes, so a value can occasionally be off by several times what they show, above all where many bands cross near an edge, as in a supercell."}, "notes": ["Each mass is that of one parabolic band with as many electrons and the same conductivity or Seebeck coefficient.", "The values without an axis are for grains of all orientations side by side.", "While one sign of carrier conducts, the coefficient depends on how the relaxation time changes with energy, and not on its length. The second set of values has scattering in proportion to the density of states, which in doped crystals missed measurements by more, nearly always falling short, and sometimes had the wrong sign.", "Doping only moves the Fermi level in the static crystal's bands, which is crude at 10²¹ per cm³. Phonon drag and polarons are left out, and whether the crystal can be so doped or so heated isn't calculated.", "The remaining notes are on the crystal's structure and ground state.", "The gap in r²SCAN+rVV10 is typically 20 to 30% too narrow, by our tests.", "With spin–orbit coupling a gap in r²SCAN+rVV10 is usually too narrow, so it needn't be nearer the real one than the gap without."], "caution": "Some of these results are doubtful; see the notes after them.", "structure": {"cell": {"a": 6.72, "b": 12.098, "c": 12.134}, "sites": [["Ba", "4a", 0, 0, 0.25], ["Al", "8l", 0.0006, 0.255, 0], ["Te", "8k", 0.25, 0.25, 0.1672], ["Te", "8l", 0.2432, 0.9173, 0]], "relaxed_in": "r²SCAN+rVV10", "starting_structure": "a calculated one from the Alexandria database"}, "values": {"net_doping_per_cm3": [1e+18, 1e+19, 1e+20, 1e+21], "seebeck_coefficient_microvolt_per_K": {"300 K": [-345, -162, -44, null], "600 K": [-435, -242, -85, null], "900 K": [-490, -295, -125, null]}, "seebeck_coefficient_with_scattering_by_density_of_states_microvolt_per_K": {"300 K": [-300, -122, -22, null], "600 K": [-386, -195, -45, null], "900 K": [-434, -240, -68, null]}, "seebeck_coefficient_by_axis_microvolt_per_K": {"a": {"300 K": [-347, -163, -43, null], "600 K": [-436, -242, -85, null], "900 K": [-490, -295, -125, null]}, "b": {"300 K": [-346, -162, -44, null], "600 K": [-436, -243, -85, null], "900 K": [-490, -295, -124, null]}, "c": {"300 K": [-344, -160, -44, null], "600 K": [-435, -243, -86, null], "900 K": [-491, -296, -127, null]}}, "conductivity_over_relaxation_time_1e18_per_ohm_m_s": {"300 K": [0.087, 0.86, 7.8, null], "600 K": [0.083, 0.82, 7.4, null], "900 K": [0.078, 0.78, 7.0, null]}, "conductivity_over_relaxation_time_by_axis_1e18_per_ohm_m_s": {"a": {"300 K": [0.094, 0.93, 8.3, null], "600 K": [0.091, 0.9, 8.1, null], "900 K": [0.085, 0.84, 7.5, null]}, "b": {"300 K": [0.081, 0.8, 7.3, null], "600 K": [0.078, 0.77, 7.0, null], "900 K": [0.073, 0.72, 6.5, null]}, "c": {"300 K": [0.086, 0.84, 7.7, null], "600 K": [0.082, 0.8, 7.3, null], "900 K": [0.077, 0.76, 6.9, null]}}, "fermi_level_above_the_conduction_band_bottom_eV": {"300 K": [-0.04, 0.04, 0.23, null], "600 K": [-0.13, 0.0, 0.22, null], "900 K": [-0.25, -0.06, 0.19, null]}, "conductivity_mass_in_electron_masses": {"300 K": [0.32, 0.33, 0.36, null], "600 K": [0.34, 0.34, 0.38, null], "900 K": [0.36, 0.36, 0.4, null]}, "seebeck_mass_in_electron_masses": {"300 K": [0.31, 0.32, 0.32, null], "600 K": [0.32, 0.32, 0.32, null], "900 K": [0.33, 0.33, 0.34, null]}, "highest_power_factor_over_relaxation_time_1e10_W_per_m_K2_s": {"300 K": 2.3, "600 K": 6.2, "900 K": 12}, "doping_at_that_power_factor_per_cm3": {"300 K": 2e+19, "600 K": 4e+19, "900 K": 5e+20}, "seebeck_coefficient_at_that_power_factor_microvolt_per_K": {"300 K": -128, "600 K": -140, "900 K": -71}, "with_a_coefficient_of_at_least_100_microvolt_per_K": {"highest_power_factor_over_relaxation_time_1e10_W_per_m_K2_s": {"900 K": 11}, "doping_at_that_power_factor_per_cm3": {"900 K": 8e+19}, "seebeck_coefficient_at_that_power_factor_microvolt_per_K": {"900 K": -137}}, "gap_of_these_bands_eV": 2.03}, "ground_state": {"method": "r²SCAN+rVV10", "program": "dft", "energy_above_hull_meV_per_atom": 0, "magnetic_order": "none"}, "notes_on_the_results": {"notes": ["The bands are r²SCAN's, corrected by a fit to HSE06's own levels at 36 k-points. Near the edges the fit misses a point that is left out of it by about 3 meV, on average.", "The bands have a gap of 2.03 eV, against a gap of 1.75 eV in r²SCAN with spin–orbit coupling.", "The sums count the calculated bands' states within 1.2 eV of the band edges, with BoltzTraP2's limit on the Fermi function's argument (fd._FD_XMAX) set to 60. For the second set, our script finds the mean squared velocity at each energy in bins of 0.005 meV, on up to eight randomly shifted k-meshes.", "BoltzTraP2 interpolated the bands from 371 k-points that symmetry leaves distinct, and misses further points near the edges by about 2 meV. The crystal's lattice planes lie up to 12.1 Å apart, so each k-point near a band edge was put on a line of 12 across the zone, at right angles to those planes. As a check, the sums were repeated with lines of half as many, and with a Fourier series that is smoother from one line to the next, each time with other random shifts. That changes the given tables of Seebeck coefficients and conductivities by 3% or less, with a coefficient's size taken as at least 86 μV/K and at most 500.", "A null Seebeck coefficient at one doping is where the Fermi level would lie over 0.5 eV beyond the gap, which wasn't calculated.", "The highest power factor is sought among the dopings of 10¹⁷ to 10²¹ per cm³ that give the coefficient the carriers' own sign, and leave the Fermi level within 0.5 eV of the gap. At 900 K it is still rising at one of those limits. At 900 K its coefficient is under 100 μV/K in size, so the carriers' own conduction of heat would leave a poor thermoelectric."]}, "run_times": {"this_property": ["r²SCAN single point, 2 runs (14 atoms): 11 s (24 k-points) and 20 s (108 k-points) on 4 vCPUs (AMD EPYC).", "r²SCAN single point with band energies (14 atoms, 24 k-points, bands at 42 k-points): 10 s on 16 vCPUs (AMD EPYC).", "r²SCAN single point with band energies (14 atoms, 24 k-points, bands at 13 k-points): 15 s on 4 vCPUs (AMD EPYC).", "r²SCAN+SOC single point with band energies, 6 runs (14 atoms, 24 k-points): from 21 s (bands at 6 k-points) to 91 s (bands at 51 k-points) on 16 vCPUs (Intel Xeon), summing to 6.2 min.", "Gaussian-process model of a hybrid's correction to the bands, 3 runs: 1 to 2 s each on 4 vCPUs, summing to 5 s.", "HSE06+SOC single point with band energies, 3 runs (14 atoms, 12 k-points, light settings): from 1.9 min (bands at 9 k-points) to 2.6 min (bands at 12 k-points) on 32 vCPUs (Intel Xeon), summing to 6.5 min.", "r²SCAN+SOC single point with band energies, 3 runs (14 atoms, 24 k-points): from 2.1 min (bands at 70 k-points) to 2.7 min (bands at 71 k-points) on 16 vCPUs (Intel Xeon), summing to 7.3 min.", "BoltzTraP2, band interpolation and Boltzmann transport, 3 runs (14 atoms, 11 bands): from 14 s to 15 s (both of those: 371 irreducible k-points) on 4 vCPUs (AMD EPYC), summing to 44 s.", "Together these used 7.2 vCPU-hours."]}}